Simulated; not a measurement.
{"formula": "Pr5O4(TeO3)2Br3", "space_group": "C2/m", "property": "relaxed structure and formation energy", "method": {"name": "r²SCAN", "program": "our DFT code", "known_error": "On compounds of trivalent lanthanides with 4f in the core in our tests, it missed measured volumes by 1.5% and five formation enthalpies by 0.1 eV per atom on average. Its competing phases and elements may have used any of our builds. Put on one zero, their energies agreed within 0.13 meV per atom in nine of ten, but about one magnetic run in fifty ended in another state."}, "notes": ["A learned potential took the relaxation's first steps, and DFT finished it. No distortion of lower symmetry was looked for, except any that an order of spins or orbitals brings, so the crystal may be unstable against one.", "The values with spin–orbit coupling rest on a further run, with no atom moved. All the others leave it out. In our tests on six compounds, our DFT code and VASP differed by 0.01 eV per atom on average in the coupling's effect on the formation energy.", "The hull is built from a list of measured and predicted phases of these elements, in the same method. Most of those were relaxed by a learned potential and then loosely by DFT, which in a few left the potential's cell as it was.", "A label such as Pr1 counts that element's sites, in the structure's order.", "Our list of phases has no other structure of this formula, so none was compared.", "Pr is calculated as trivalent, with its 4f electrons held in the core, so their moment and levels are left out. Its PAW file is pslibrary's, regenerated with an added f projector that was set by agreement with VASP.", "Holding 4f in the core leaves false steps in formation energy from one lanthanide to the next. In our tests against measurement, and relative to La₂O₃, the sesquioxides in plain r²SCAN are bound too weakly by 0.4 eV for each Pr, 0.25 for Nd and 0.1 for Sm, and too strongly by up to 0.1 for Tb to Er and 0.2 for Tm. Gd's and Lu's, with 4f in the valence, are 0.15 and 0.2 too weak on that scale. The steps are smaller in alloys. The energy above the hull mostly cancels these steps. A frozen 4f shell overstates the lanthanides' contraction. In our r²SCAN tests against measured cells, insulators' volumes were typically 2% too large with Pr or Nd and 1 to 2% too small with Dy to Tm, against 0.5% too large with Y, La or Lu. Pr's filled 4f level can really lie above the anions' bands, and narrow the gap greatly. Pr₂O₃'s measured optical gap is 3.9 eV (quoted by Boust et al., arXiv:2110.00400), while in our test HSE06 gave 5.3 with Pr's 4f shell frozen.", "The gap in r²SCAN is usually too narrow, unless a real 4f level lies inside it.", "Its values with spin–orbit coupling are our DFT code's without it, plus the changes that VASP finds in r²SCAN, since our DFT code can't add it with our PAW files that hold 4f electrons in the core."], "values": {"formation_energy_eV_per_atom": -2.732, "energy_above_hull_meV_per_atom": 0, "band_gap_eV": 3.83, "gap_is_direct": false, "least_direct_gap_eV": 3.97, "density_g_per_cm3": 5.81, "volume_Å3_per_atom": 19.42, "magnetic_order_without_4f_moments": "none", "formation_energy_with_spin_orbit_eV_per_atom": -2.722, "band_gap_with_spin_orbit_eV": 3.79, "least_direct_gap_with_spin_orbit_eV": 3.92, "dimensions_of_bonding": 3, "is_polar": false, "nearest_neighbours_Å": {"Te–O": 1.84, "Pr–O": 2.31, "Pr–Br": 3.18}, "neighbours": {"Pr1": "8 O (4 at 2.45 and 4 at 2.59 Å) [PrO₈ cube]", "Pr2": "8 O (4 at 2.35 to 2.42, 2 at 2.74 and 2 at 3.30 Å) and 1 Br at 3.18 Å [1 more O at 3.89 Å]", "Pr3": "5 O (1 at 2.31, 2 at 2.35 and 2 at 2.48 Å) and 3 Br (1 at 3.25 and 2 at 3.30 Å) [PrO₅Br₃ square antiprism]", "Te": "3 O (1 at 1.84 and 2 at 1.90 Å) and 1 Br at 3.33 Å [TeO₃ trigonal pyramid]", "Br1": "2 Pr at 3.25 Å (180° apart)", "Br2": "3 Pr (1 at 3.18 and 2 at 3.30 Å) and 1 Te at 3.33 Å", "O1": "1 Te at 1.84 Å and 3 Pr (1 at 2.31 and 2 at 3.30 Å)", "O2": "1 Te at 1.90 Å and 3 Pr (1 at 2.48, 1 at 2.59 and 1 at 2.74 Å)", "O3": "4 Pr (2 at 2.35, 1 at 2.42 and 1 at 2.45 Å)"}, "shortest_distances_of_other_pairs_Å": {"Pr–Pr": 3.73}, "lowest_mixture_of_other_formulas": [{"formula": "Pr2TeO6", "space_group": "P2_12_12_1", "share_of_atoms": 0.45, "formation_energy_eV_per_atom": -2.674, "structure_is_from": "the Materials Project"}, {"formula": "PrOBr", "space_group": "P4/nmm", "share_of_atoms": 0.375, "formation_energy_eV_per_atom": -3.143, "structure_is_from": "the Materials Project"}, {"formula": "Pr(TeO3)Br", "space_group": "Pnma", "share_of_atoms": 0.15, "formation_energy_eV_per_atom": -2.171, "structure_is_by_analogy": true}, {"formula": "Te", "share_of_atoms": 0.025}], "energy_above_that_mixture_meV_per_atom": -25}, "structure": {"cell": {"a": 12.98, "b": 5.72, "c": 10.474, "beta": 92.93}, "sites": [["Pr", "2a", 0, 0, 0], ["Pr", "4i", 0.2948, 0, 0.103], ["Pr", "4i", 0.3899, 0, 0.7721], ["Te", "4i", 0.0761, 0, 0.6831], ["Br", "2d", 0, 0.5, 0.5], ["Br", "4i", 0.1794, 0, 0.3638], ["O", "4i", 0.2125, 0, 0.7403], ["O", "8j", 0.0425, 0.2402, 0.7995], ["O", "8j", 0.1477, 0.2525, 0.0573]], "relaxed_in": "r²SCAN", "before_relaxation": {"source": "a guess, made by putting other elements into another crystal's structure, and relaxing or resizing it with learned potentials", "space_group": "C2/m", "cell": {"a": 12.955, "b": 5.717, "c": 10.583, "beta": 90.83}, "sites": [["Pr", "2a", 0, 0, 0], ["Pr", "4i", 0.2911, 0, 0.1012], ["Pr", "4i", 0.3964, 0, 0.7768], ["Te", "4i", 0.0826, 0, 0.6845], ["Br", "2d", 0, 0.5, 0.5], ["Br", "4i", 0.1662, 0, 0.3568], ["O", "4i", 0.2212, 0, 0.736], ["O", "8j", 0.0483, 0.2409, 0.8023], ["O", "8j", 0.1467, 0.2525, 0.0557]]}}, "notes_on_the_results": {"notes": ["Through its 8 O, Pr1 shares edges with 10 Pr and 2 Te. Through its 1 Br and 8 O, Pr2 shares faces with 2 Pr, edges with 7 Pr and 2 Te, and corners with 2 Pr and 1 Te. Through its 3 Br and 5 O, Pr3 shares faces with 2 Pr, edges with 4 Pr and 2 Te, and corners with 3 Pr and 1 Te. Through its 1 Br and 3 O, Te shares edges with 5 Pr, and corners with 2 Pr.", "The formation energy is relative to double hcp Pr, trigonal Te, solid Br₂ and O₂ molecules.", "No moments survive from a start with parallel spins.", "The band gap is indirect, from Γ to a point near k = (0, 0.51, 0.49). The least direct gap lies at the zone-boundary point k = (0.5, 0.5, −0.5). Here k is in the reciprocal axes of the conventional cell.", "In VASP's r²SCAN, the gap with spin–orbit coupling is 3.79 eV, against 3.83 eV without it."]}, "run_times": {"relaxation_and_ground_state": ["The learned potential PET-OMat, first guess at the structure, which DFT may not use (20 atoms): 7 s on 4 vCPUs (AMD EPYC).", "Our DFT code, r²SCAN single point (20 atoms, 30 k-points, spin-polarised): 47 s on 4 vCPUs (Intel Xeon).", "Our DFT code, r²SCAN single point (20 atoms, 108 k-points): 14 s on 16 vCPUs (Intel Xeon).", "Our DFT code, r²SCAN relaxation (20 atoms, 30 k-points, 8 steps): 13 s on 16 vCPUs (Intel Xeon).", "Our DFT code, r²SCAN single point with band energies, 2 runs (20 atoms, 30 k-points): 11 s (bands at 40 k-points) and 18 s (bands at 65 k-points) on 16 vCPUs (Intel Xeon).", "Our DFT code, r²SCAN single point with band energies (20 atoms, 30 k-points, bands at 17 k-points): 34 s on 4 vCPUs (Intel Xeon)."]}}